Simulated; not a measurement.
{"formula": "BiCuOSe", "space_group": "P4/nmm", "property": "an insulator's quasiparticle gap, as photoemission measures it", "method": {"name": "G₀W₀, starting from the crystal as relaxed in r²SCAN", "program": "dft", "settings": {"start": "HSE06"}, "as_run": ["G₀W₀ from HSE06, by the DFT code, on the structure that r²SCAN relaxed in the DFT code, with the screening's full dependence on frequency and without spin–orbit coupling or phonons."], "by_quantity": ["band gap, least direct gap: G₀W₀ from HSE06"], "in_general": "One step of many-body perturbation theory corrects a starting functional's band edges for screened exchange and correlation. Excitons, phonons and spin–orbit coupling, which usually lower absorption edges, are left out. Started from r²SCAN it averaged 0.1 eV above 24 simple solids' measured gaps, and started from HSE06 0.3, scattering by 0.2. Those tests extrapolated the basis, where this calculation takes the DFT code's correction for it, and their errors needn't hold where compact d or f levels form a band edge. The DFT code calculates the quasiparticle levels. Our own scripts extrapolate them in k-points, apply the DFT code's correction for the incomplete basis, interpolate the corrections onto the crystal's denser bands, and for heavy atoms may estimate spin–orbit coupling from its effect in r²SCAN."}, "notes": ["G₀W₀ from HSE06, by the DFT code, on the structure that r²SCAN relaxed in the DFT code, with the screening's full dependence on frequency and without spin–orbit coupling or phonons."], "caution": "Some of these results are doubtful; see the notes after them.", "values": {"band_gap_by_G₀W₀_from_HSE06_in_eV": 1.28, "least_direct_gap_by_G₀W₀_from_HSE06_in_eV": 1.37, "excess_of_the_least_direct_gap_over_the_band_gap_by_G₀W₀_from_HSE06_in_eV": 0.09}, "structure": {"origin_choice": 2, "cell": {"a": 3.916, "c": 9.035}, "sites": [["Bi", "2c", 0.25, 0.25, 0.3612], ["Cu", "2a", 0.75, 0.25, 0], ["O", "2b", 0.75, 0.25, 0.5], ["Se", "2c", 0.25, 0.25, 0.8276]], "relaxed_in": "r²SCAN", "starting_structure": "a calculated one from the Materials Project"}, "notes_on_the_results": {"notes": ["Band gap by G₀W₀: 1.28 eV, indirect, from a point near k = (0.17, 0.17, 0) to Γ. The least direct gap is 1.37 eV, at Z. In r²SCAN the conduction-band bottom is at Z, where G₀W₀'s band is too near its own bottom to tell which is lower. Here k is in the reciprocal axes of the conventional cell.", "In HSE06, G₀W₀'s two edge states lie 1.12 eV apart. The quasiparticles' weights Z are 0.77 at the top and 0.81 at the bottom.", "Convergence: 128 k-points, with the screening and the empty bands cut off at 100 eV, give an unconverged 0.91 eV between the final edge states. Extrapolating the mesh, from 36 and 128 points, changes that by 0.00 eV. The DFT code's own correction for the incomplete basis, taken from two further runs on that finer mesh, one without it and one with it and with the program's own choice of bands and screening cutoff, changes those states' separation by +0.36 eV. An edge lies between the mesh's points, where the correction is interpolated. The numerical error is about ±0.25 eV, mostly from the basis. That error's share from the basis isn't measured for this crystal, but is taken as 40% of the correction, and at least 0.25 eV.", "The compact d levels of Cu converge very slowly with the basis in GW, so where they form a band edge, the gap rests on the DFT code's correction for that basis, and may be off by a few tenths of an eV. Spin–orbit coupling narrows r²SCAN's gap by 0.35 eV."], "on_the_method": {"caveats": ["The compact d levels of Cu converge very slowly with the basis in GW, so where they form a band edge, the gap rests on the DFT code's correction for that basis, and may be off by a few tenths of an eV.", "An edge lies between the mesh's points, where the correction is interpolated. The numerical error is about ±0.25 eV, mostly from the basis. That error's share from the basis isn't measured for this crystal, but is taken as 40% of the correction, and at least 0.25 eV."], "uncertainty_of_the_calculation": {"band gap": "0.25 eV"}}}, "run_times": {"this_calculation": ["G₀W₀@HSE06 quasiparticle energies with their ground state (8 atoms, 36 k-points, 371 bands, 100 eV screening cutoff): 59 s on 4 vCPUs (AMD EPYC).", "G₀W₀@HSE06 quasiparticle energies with their ground state (8 atoms, 128 k-points, 371 bands, 100 eV screening cutoff): 55 s on 16 vCPUs (Intel Xeon).", "G₀W₀@HSE06 quasiparticle energies without the basis correction, with their ground state (8 atoms, 128 k-points, 371 bands, 100 eV screening cutoff): 93 s on 16 vCPUs (Intel Xeon).", "G₀W₀@HSE06 quasiparticle energies with the basis correction, with their ground state (8 atoms, 128 k-points, 256 bands, 100 eV screening cutoff): 86 s on 16 vCPUs (Intel Xeon).", "r²SCAN single point with band energies, 3 runs (8 atoms): from 6 s (192 k-points, bands at 25 k-points) to 9 s (192 k-points, bands at 1 k-point) on 4 vCPUs (AMD EPYC), summing to 22 s.", "r²SCAN+SOC single point with band energies (8 atoms, 100 k-points, with a search for the band edges over many further k-points): 18 s on 16 vCPUs (AMD EPYC).", "r²SCAN+SOC single point with band energies (8 atoms, 100 k-points, bands at 9 k-points): 13 s on 4 vCPUs (AMD EPYC).", "Together these used 73 vCPU-minutes."]}}